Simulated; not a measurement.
{"formula": "Ca2NiPd3Sb4", "space_group": "P-4m2", "property": "electric field gradients and quadrupole couplings", "method": {"name": "r²SCAN", "program": "our DFT code", "known_error": "In our tests on 74 crystals, 83 quadrupole couplings of various elements lay typically 10% from the measured ones, and within 25% four times in five, though small ones can be far off."}, "notes": ["The gradients are for atoms at rest. Vzz is the tensor's principal value of largest size. A coupling is the size of eQVzz/h, for the isotope's tabulated quadrupole moment Q (Stone, IAEA, INDC(NDS)-0833, 2021). A site's number counts its element's sites in the structure's order.", "Spin–orbit coupling is left out, which can move the gradients at and beside Sb. In our tests it moved some heavy elements' by next to nothing, and Bi's in Bi₂Se₃ by over half.", "The gradient at Ni is less sure than the known error says. In our repeats of gradients over 0.3 × 10²¹ V/m² that passed our other checks, our DFT code's and VASP's sizes differed by over a quarter at 17 of 48 sites of Ni and 12 of 44 of Ir, against 4% of all others."], "caution": "Some of these results are doubtful; see the notes after them.", "values": {"sites": {"Ca": {"Vzz_1e21_V_per_m2": 0.68, "asymmetry": 0.03, "isotope": "43Ca", "quadrupole_coupling_size_MHz": 0.673, "highest_NQR_line_MHz": 0.144}, "Ni": {"Vzz_1e21_V_per_m2": -0.51, "asymmetry": 0.0, "isotope": "61Ni", "quadrupole_coupling_size_MHz": 2.0, "highest_NQR_line_MHz": 1.0}, "Pd1": {"Vzz_1e21_V_per_m2": 0.9, "asymmetry": 0.0, "isotope": "105Pd", "quadrupole_coupling_size_MHz": 14.3, "highest_NQR_line_MHz": 4.29}, "Pd2": {"Vzz_1e21_V_per_m2": -3.0, "asymmetry": 0.03, "isotope": "105Pd", "quadrupole_coupling_size_MHz": 47.8, "highest_NQR_line_MHz": 14.3}, "Sb1": {"Vzz_1e21_V_per_m2": -17.2, "asymmetry": 0.0, "Vzz_axis": "along c", "isotope": "121Sb", "quadrupole_coupling_size_MHz": 226, "highest_NQR_line_MHz": 67.7}, "Sb2": {"Vzz_1e21_V_per_m2": -18.1, "asymmetry": 0.0, "Vzz_axis": "along c", "isotope": "121Sb", "quadrupole_coupling_size_MHz": 238, "highest_NQR_line_MHz": 71.4}, "Sb3": {"Vzz_1e21_V_per_m2": -1.87, "asymmetry": 0.11, "Vzz_axis": "at right angles to c", "isotope": "121Sb", "quadrupole_coupling_size_MHz": 24.5, "highest_NQR_line_MHz": 7.33}}}, "structure": {"cell": {"a": 4.501, "c": 10.881}, "sites": [["Ca", "2g", 0, 0.5, 0.2311], ["Ni", "1a", 0, 0, 0], ["Pd", "1b", 0.5, 0.5, 0], ["Pd", "2g", 0, 0.5, 0.6375], ["Sb", "1c", 0.5, 0.5, 0.5], ["Sb", "1d", 0, 0, 0.5], ["Sb", "2g", 0, 0.5, 0.8766]], "relaxed_in": "r²SCAN", "starting_structure": "a calculated one from the Alexandria database"}, "ground_state": {"method": "r²SCAN", "program": "our DFT code", "energy_above_hull_meV_per_atom": 72, "magnetic_order": "none"}, "notes_on_the_results": {"notes": ["At Sb3, a coarser mesh of k-points changes the gradient by 5%.", "By Löwdin's projections, Sb1's p orbital along the axis of Vzz holds 1.33 electrons, and the two across it 1.05 each on average; Sb2's p orbital along the axis of Vzz holds 1.33 electrons, and the two across it 1.05 each on average; Sb3's p orbital along the axis of Vzz holds 1.30 electrons, and the two across it 1.25 each on average. These counts move charge from anions to cations, so they compare only between sites with like neighbours, and to about 0.03 electron. In our tests such counts followed large changes of a gradient, but not always those of about 10%.", "The gradient at Pd1 and Pd2 is what is left of large parts that cancel. In our repeats of gradients over 0.3 × 10²¹ V/m² that passed our other checks, our DFT code's and VASP's sizes differed by over a quarter at 3 of 36 sites of Pd and 12 of 55 of Pt.", "At Ca, Ni, Pd1 and Pd2, a coarser mesh of k-points may change the gradient by up to a quarter, or by 0.04 × 10²¹ V/m² where it is small."]}, "run_times": {"this_property": ["Our DFT code, r²SCAN single point with electric field gradients (10 atoms, 1,800 k-points): 46 s on 16 vCPUs (Intel Xeon).", "Our DFT code, r²SCAN single point with electric field gradients (10 atoms, 784 k-points): 92 s on 4 vCPUs (Intel Xeon).", "Our DFT code, r²SCAN single point (10 atoms, 384 k-points): 67 s on 4 vCPUs (Intel Xeon).", "Together these used 23 vCPU-minutes."]}}